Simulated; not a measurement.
{"fragment": "Cl", "formula": "Cl", "covered_by": "Cl*, 8 in the cell, or 5.1 a nm²", "face": "PtSi(011)", "about": "Part of a network of reactions for the thermal atomic layer deposition of PtSi on itself. The slab was cut from the crystal at rev-vdW-DF2's lattice (a = 5.657, b = 3.626, c = 5.967 Å), and is 8.2 Å thick, with its lowest 50% of atoms held and Si outermost. In rev-vdW-DF2 it had the lowest surface energy of 37 endings of 9 low-index faces that aren't polar, each in its smallest cell, at chemical potentials midway between those of the film's equilibria with its two neighbouring solids. In rev-vdW-DF2's tests of this slab with Cl, CO and an adatom, a finer k-mesh than the energies' moved an energy of adsorption by up to 0.02 eV (1.4%), and more held layers by 0.11 eV (9.7%), where the percentages are of those energies' mean size.", "method": "Plane-wave PAW DFT in our DFT code. rev-vdW-DF2 made the structures and vibrations, from starts that learned potentials proposed, and r²SCAN+rVV10, optB88-vdW and RPBE are single points on those structures. optB88-vdW is close kin to rev-vdW-DF2, so their agreement shows little. RPBE has no dispersion, so it binds large fragments too weakly, to the slab and to each other. A star marks what is adsorbed. Energies are electronic, with no zero-point energy unless they say so. PET-MAD ran with D3 dispersion. The slab is Pt48Si48, with its lowest 48 atoms held, in a cell of 1.58 nm² by 22.5 Å, with a dipole correction. Its k-mesh is 2×2 shifted for structures and 2×2 shifted for energies, which are extrapolated from a Gaussian smearing of 0.2 eV. Each energy had a search for lower electronic states. rev-vdW-DF2's also tested for a magnet, and the other methods have spin only where it found one. In a bond or a structure the slab's atoms are marked (s) and the layer's (l), and z is from the slab's highest atom under the layer alone. Atoms count as bonded within 1.22 times the sum of their covalent radii plus 0.1 Å, and hollows of different stacking aren't told apart. Wavenumbers are with the slab held still, so by the reduced mass the stretch of a bond to one of its atoms is too low, by up to about half where that atom is much the lighter. The layer is held still too, so the stretch of a heavy atom's bond to one of its light atoms can be several times too low. The layer's copies are spectators, and whatever the equation names is added to them. Every structure has that same count, which stay whole on the slab but are arranged anew, and its energy is taken against the layer alone, as its own search arranged it, which needn't be the lowest way. What is added can squeeze the spectators into the rest of a small cell, which can cost more than on a wide face at this coverage. Only a metal atom that is added, bare or in a complex, may bond to spectators, and not if one of its ligands is their like. Any other bond to one counts as another species, and so as another step. Whether such a layer would form, or last at a process's temperature, isn't tested here.", "the_layer_alone_in_rev-vdW-DF2": {"copies_by_their_bonds": {"Cl to 1 Si": 8}}, "known_errors": ["Against 9 binding energies of H, O and small molecules on Ru, Rh and Ir, derived from measurements, the mean absolute error was 0.33 eV (29% of the mean size) in rev-vdW-DF2, 0.49 (43%) in r²SCAN+rVV10, 0.33 (29%) in optB88-vdW and 0.29 (25%) in RPBE. In rev-vdW-DF2, all of them were too strong. RPBE's error is mostly that of NH₃ and two alkanes, which it binds too weakly or not at all. In rev-vdW-DF2, 7 differences between them of over 0.2 eV (0.61 on average) were 25% off, and 100% had the right sign. So rev-vdW-DF2 missed our pass mark (0.2 eV and 25%, with differences under 50% off and 85% right in sign). Trends between faces are barely tested. No measured case had a halogen, a precursor or a large ligand, or was on Mo or a compound.", "That check is of clean faces. Among spectators only two values were checked, water's binding among O on Ru and CO's barrier to burning among O on Rh (with 0.44 of a layer, against the measured 0.5), and the mean absolute error was 0.18 eV (20% of the mean size) in rev-vdW-DF2, 0.33 (37%) in r²SCAN+rVV10, 0.18 (21%) in optB88-vdW and 0.27 (30%) in RPBE. These are too few for a pass.", "A lower arrangement may exist. A fragment that is no step's reactant has seldom had such a start.", "Of 161 random states and tops on covered faces, a search twice as long from another seed found one lower by over 0.1 eV for 29 (18%), by 1.12 eV at most, and only a higher one for 25. It found one for 1 of the 2 that had none.", "In 14 random cases with no spin in the narrower cells, VASP's r²SCAN+rVV10 gave the saddles' heights over their two ends within 0.008 eV of this program's on average (1.0% of their mean size), and 0.04 eV at worst."], "search": "The learned potential PET-MAD relaxed 60 starts, and then 32 changes to the lowest. Another learned potential relaxed the lowest again. DFT relaxed 5 of the proposed structures.", "reaction": "Cl(g) → Cl*", "its_energy_eV": {"covered": {"rev-vdW-DF2": -2.43, "r²SCAN+rVV10": -2.42, "optB88-vdW": -2.47, "RPBE": -1.76, "range": "0.71 eV, 31% of their mean size (0.05 eV without RPBE)", "signs": "agree"}, "clean": {"rev-vdW-DF2": -3.82, "r²SCAN+rVV10": -4.0, "optB88-vdW": -3.79, "RPBE": -3.49}}, "rise_from_the_clean_face_eV": {"rev-vdW-DF2": 1.39, "r²SCAN+rVV10": 1.58, "optB88-vdW": 1.32, "RPBE": 1.73, "range": "0.41 eV, 27% of their mean size (0.26 eV without RPBE)", "signs": "agree"}, "in_rev-vdW-DF2": {"bonded": "Cl to 1 Si", "bonded_on_the_clean_face": "Cl to 1 Si", "bonds_to_the_slab_Å": {"Cl1–Si(s)": [2.06]}, "bader_charge_e": -0.71, "work_function_eV": {"the_layer_alone": 5.5, "with_it": 5.52}, "to_the_nearest_spectators_Å": ["Cl1–Cl(l) 3.47", "Cl1–Cl(l) 3.78", "Cl1–Cl(l) 4.65"], "structure_Å": "Cl1 0.00 0.00 2.02; Si(s) -0.41 0.17 0.00; Cl(l) -1.69 -2.98 1.44; Cl(l) 0.39 3.76 2.01; Cl(l) -4.44 -1.37 2.04"}, "notes_on_the_results": {"doubts": ["Cl*, with the layer, moves an atom of the slab by about 0.77 Å, so it doesn't simply lie on the face as that was cut."]}, "run_times": ["a search for a fragment's layers with the learned potential PET-MAD (120 atoms): 2,849 s on 16 vCPUs (AMD EPYC).", "anneals by molecular dynamics, and relaxations with a learned potential, and not DFT, 2 runs (104 to 105 atoms): 83 to 107 s each on one shared H100.", "relaxations with a learned potential, and not DFT, 3 runs (104 to 105 atoms): 1 s each on one shared H100.", "rev-vdW-DF2 relaxation of a slab in our DFT code, 9 runs (104 to 105 atoms): 100 to 206 s each on 16 vCPUs (AMD EPYC, Intel Xeon).", "rev-vdW-DF2 single point on a slab in our DFT code, with a search for lower electronic states, 6 runs (104 to 105 atoms): 102 to 641 s each on 16 vCPUs (AMD EPYC, Intel Xeon).", "a search for a fragment's poses with the learned potential PET-MAD (97 atoms): 57 s on 16 vCPUs (AMD EPYC).", "a search for a fragment's poses among spectators with the learned potential PET-MAD (105 atoms): 374 s on 16 vCPUs (Intel Xeon).", "r²SCAN+rVV10 single point on a slab in our DFT code, with a search for lower electronic states, 2 runs (104 to 105 atoms): 226 to 318 s each on 16 vCPUs (Intel Xeon).", "optB88-vdW single point on a slab in our DFT code, with a search for lower electronic states, 2 runs (104 to 105 atoms): 39 to 80 s each on 16 vCPUs (AMD EPYC, Intel Xeon).", "RPBE single point on a slab in our DFT code, with a search for lower electronic states, 2 runs (104 to 105 atoms): 37 to 51 s each on 16 vCPUs (AMD EPYC, Intel Xeon).", "rev-vdW-DF2 force constants of an adsorbate by finite differences in our DFT code (105 atoms): 252 s on 16 vCPUs (Intel Xeon)."]}